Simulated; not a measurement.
{"formula": "Cu2ZnSnSe4", "space_group": "I-42m", "property": "relaxed structure and ground state", "method": {"name": "r²SCAN", "program": "ABINIT 10.8.3", "in_general": "The crystal is relaxed with density functional theory in ABINIT, a plane-wave PAW code, using r²SCAN, a meta-GGA functional, with spin. DFT starts from a learned potential's guess (PET-MAD or PET-OMat) where that lies near the starting structure, and from the starting structure too where the guess goes far. A few collinear magnetic orders are tried wherever a moment survives, and the relaxation keeps the starting symmetry unless such an order lowers it. All this is at 0 K, for perfectly ordered crystals, without zero-point energy, spin–orbit coupling, a Hubbard U or long-range dispersion forces. ABINIT's PAW files are the JTH set, which was made with PBE."}, "structure": {"cell": {"a": 5.692, "c": 11.422}, "sites": [["Cu", "4d", 0, 0.5, 0.25], ["Zn", "2a", 0, 0, 0], ["Sn", "2b", 0, 0, 0.5], ["Se", "8i", 0.2411, 0.2411, 0.1341]], "relaxed_in": "r²SCAN", "starting_structure": "a calculated one from the Materials Project", "before_relaxation": {"space_group": "I-42m", "cell": {"a": 5.758, "c": 11.521}, "sites": [["Cu", "4d", 0, 0.5, 0.25], ["Zn", "2a", 0, 0, 0], ["Sn", "2b", 0, 0, 0.5], ["Se", "8i", 0.2409, 0.2409, 0.1352]]}}, "values": {"volume_Å3_per_atom": 23.13, "density_g_per_cm3": 5.63, "formation_energy_eV_per_atom": -0.47, "band_gap_eV": 0.0, "magnetic_order": "none"}, "notes_on_the_results": {"notes": ["Relaxed Cu₂ZnSnSe₄: space group I-42m, 8 atoms in the primitive cell, 23.13 Å³ per atom, 5.63 g/cm³", "Neighbours: Cu has 4 Se at 2.41 Å [CuSe₄ tetrahedron]. Zn has 4 Se at 2.47 Å [ZnSe₄ tetrahedron, angles 103 to 113°]. Sn has 4 Se at 2.59 Å [SnSe₄ tetrahedron]. Se has 2 Cu at 2.41 Å, 1 Zn at 2.47 Å and 1 Sn at 2.59 Å.", "Formation energy: −0.470 eV per atom, from fcc Cu (space group Fm-3m), hcp Zn (space group P6_3/mmc), grey Sn (space group Fd-3m) and trigonal Se (space group P3_121).", "Magnetism: no moments. No lower state came from starting with parallel spins.", "Band gap (r²SCAN): none, or under 0.05 eV, as the valence and conduction bands touch or nearly do. They are at most 0.01 eV apart, and the search goes no further. The density of states at the Fermi level, averaged over about 0.1 eV, is under 0.02 per eV per atom."], "on_the_method": {"caveats": ["This is the stannite ordering. Neutron studies find the kesterite ordering, with Cu and Zn partly mixed."]}}, "run_times": {"this_calculation": ["ABINIT, r²SCAN single point, 4 runs (8 atoms): from 2.6 min (147 k-points, light settings) to 4.8 min (147 k-points, spin-polarised, light settings) on 16 vCPUs, summing to 15 min.", "The learned potential PET-OMat, finite-difference Hessian to precondition DFT's relaxation (8 atoms): 10 s on 4 vCPUs (AMD EPYC).", "ABINIT, r²SCAN relaxation (8 atoms, 147 k-points, 3 steps): 9.0 min on 16 vCPUs (AMD EPYC).", "ABINIT, r²SCAN single point with band energies (8 atoms, 245 k-points, bands at 243 k-points): 7.1 min on 16 vCPUs (AMD EPYC).", "Together these used 8.2 vCPU-hours."]}}